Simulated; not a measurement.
{"formula": "In2SeS2", "space_group": "I4_1md", "property": "Raman spectrum", "method": {"name": "harmonic modes at Γ, from force constants by displacements in r²SCAN+rVV10, and Born charges and Raman tensors by perturbation theory in r²SCAN, with Placzek's formula for a powder's areas at 532 nm and 300 K, off resonance", "program": "The DFT code, with our own scripts for the modes, their symmetries and their areas", "known_error": "In our tests on 40 insulators, half of 110 measured Raman lines were met within 1.4%, and nine in ten within 7%; the line of largest area was the one that is measured strongest in 8 of 10 crystals (whose spectra we took from memory), and no efficiency was set against a measured one."}, "notes": ["Strongest means of largest area. Widths aren't calculated, and a narrow line may stand taller.", "Only a few kinds of bond are examined in naming a mode's motion, so it may also stretch others.", "Polar modes are given at their transverse frequencies, with only the Raman area that is scattered within about 15 cm⁻¹ of those. Their longitudinal and oblique waves scatter at other frequencies, and are left out of the lines, the total and the shares.", "The remaining notes are on the crystal's structure and ground state.", "The gap in r²SCAN+rVV10 is typically 20 to 30% too narrow, by our tests."], "caution": "Some of these results are doubtful; see the notes after them.", "structure": {"cell": {"a": 7.324, "c": 11.245}, "sites": [["In", "8b", 0, 0.234, 0], ["Se", "4a", 0, 0, 0.6066], ["S", "8b", 0, 0.2499, 0.2194]], "relaxed_in": "r²SCAN+rVV10", "starting_structure": "a calculated one, made by putting other elements into a structure from the Materials Project or the Crystallography Open Database and relaxing it with the learned potential PET-OMat"}, "values": {"lines_allowed_by_symmetry": 18, "strongest_line_cm-1": 211, "strongest_line_percent_of_area": 53, "strongest_line_efficiency_1e-9_per_cm_per_sr": 1100, "total_efficiency_1e-9_per_cm_per_sr": 2100, "lines": [{"frequency_cm-1": 31, "symmetry": "B2", "area_percent_of_strongest": null, "kinetic_energy_and_motion": "In 83%, S 17%"}, {"frequency_cm-1": 41, "symmetry": "E", "area_percent_of_strongest": null, "kinetic_energy_and_motion": "In 65%, Se 27%"}, {"frequency_cm-1": 47, "symmetry": "E", "area_percent_of_strongest": null, "kinetic_energy_and_motion": "Se 77%, In 19%"}, {"frequency_cm-1": 74, "symmetry": "B1", "area_percent_of_strongest": 5, "kinetic_energy_and_motion": "In 49%, Se 45%"}, {"frequency_cm-1": 86, "symmetry": "E", "area_percent_of_strongest": 2, "kinetic_energy_and_motion": "In 69%, S 25%"}, {"frequency_cm-1": 110, "symmetry": "A1", "area_percent_of_strongest": 11, "kinetic_energy_and_motion": "In 66%, Se 27%"}, {"frequency_cm-1": 160, "symmetry": "B1", "area_percent_of_strongest": "<1", "kinetic_energy_and_motion": "In 80%, S 16%"}, {"frequency_cm-1": 211, "symmetry": "A1", "area_percent_of_strongest": 100, "kinetic_energy_and_motion": "Se 49%, In 28%, S 22%; stretches In–Se"}, {"frequency_cm-1": 218, "symmetry": "B1", "area_percent_of_strongest": 1, "kinetic_energy_and_motion": "Se 52%, In 42%; stretches In–Se"}, {"frequency_cm-1": 219, "symmetry": "E", "area_percent_of_strongest": 6, "kinetic_energy_and_motion": "Se 62%, In 30%; stretches In–Se"}, {"frequency_cm-1": 228, "symmetry": "B2", "area_percent_of_strongest": 1, "kinetic_energy_and_motion": "S 83%, In 17%; stretches In–S"}, {"frequency_cm-1": 244, "symmetry": "E", "area_percent_of_strongest": 2, "kinetic_energy_and_motion": "S 80%; stretches In–S"}, {"frequency_cm-1": 278, "symmetry": "E", "area_percent_of_strongest": 1, "kinetic_energy_and_motion": "S 71%, In 28%; stretches In–S"}, {"frequency_cm-1": 293, "symmetry": "A1", "area_percent_of_strongest": 2, "kinetic_energy_and_motion": "S 78%, In 21%; stretches In–S"}, {"frequency_cm-1": 294, "symmetry": "B1", "area_percent_of_strongest": 1, "kinetic_energy_and_motion": "S 81%, In 19%; stretches In–S"}, {"frequency_cm-1": 307, "symmetry": "E", "area_percent_of_strongest": 4, "kinetic_energy_and_motion": "S 86%; stretches In–S"}, {"frequency_cm-1": 310, "symmetry": "A1", "area_percent_of_strongest": 50, "kinetic_energy_and_motion": "S 76%, In 22%; stretches In–S"}, {"frequency_cm-1": 354, "symmetry": "B1", "area_percent_of_strongest": 1, "kinetic_energy_and_motion": "S 90%; stretches In–S"}], "optical_modes_by_where_symmetry_allows_them": {"Raman": "5B1 + 2B2", "Raman and infrared": "4A1 + 7E", "neither Raman nor infrared": "2A2"}, "mean_electronic_permittivity": 4.79}, "ground_state": {"method": "r²SCAN+rVV10", "program": "dft", "energy_above_hull_meV_per_atom": 70, "magnetic_order": "none"}, "notes_on_the_results": {"notes": ["Its lines under 50 cm⁻¹ aren't counted among the strongest, in the shares or in the efficiencies. They lie close to the laser's own line, and their areas go nearly as the inverse square of an unsure frequency. As calculated, and in percent of the strongest line above 50 cm⁻¹, those areas are 13 at 31, 2 at 41 and 19 at 47 cm⁻¹.", "In the vibration at 211 cm⁻¹, with the largest move of an atom taken as 0.1 Å, the first-order changes of length include 0.00 to +0.04 Å for In–S (2.47 to 2.53 Å long, and changing most at 2.47) and +0.11 Å for In–Se (2.53 Å long).", "With a least direct gap of only 2.11 eV in r²SCAN+rVV10, the Raman strengths are rough, and in our test a gap of 1.2 eV gave ZnO the wrong strongest line. They grow fast as a gap narrows, so any error in the gap shows in them, and a laser of 2.33 eV that is near the real gap, or above it, gives other strengths, by resonance.", "A separate calculation of its harmonic spectrum, by frozen waves, found no imaginary mode at its own wavevectors."]}, "run_times": {"this_property": ["r²SCAN+rVV10 finite-difference Γ-point phonons with their ground state (10 atoms, 75 k-points): 53 s on 16 vCPUs (AMD EPYC).", "r²SCAN DFPT permittivity and Born charges with their ground state (10 atoms, 75 k-points, further k-points of its own for the field's response): 13 s on 16 vCPUs (AMD EPYC).", "r²SCAN DFPT Raman tensors and χ⁽²⁾ with their ground state (10 atoms, 4×4×4 k-mesh, further k-points of its own for the field's response): 87 s on 16 vCPUs (AMD EPYC).", "Together these used 41 vCPU-minutes."]}}